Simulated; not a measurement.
{"material": "amorphous SiO₂/largely crystalline HfO₂ with an oxide layer of 50% Dy and 50% Hg", "family": "dipole layers between amorphous silica and largely crystalline hafnia", "design": {"dopant": "Hg", "codopant": "Dy", "share": 50}, "added_cations_1e14_per_cm2": {"Dy": 3.63, "Hg": 3.63}, "method": "Learned potentials made this structure. NEP89 quenched the two films, and PET-MAD relaxed them, and then, with every mass set to 25 u, melted the middle of the stack at 5000 K, held it at 3200 K for 4.5 ps, cooled it to 1400 K in 9 ps and then to 100 K, and relaxed it. r²SCAN in our DFT code at 500 eV (PAW, Γ point, dipole correction) then relaxed it for up to 12 steps, towards 0.12 eV/Å. Atoms tagged 0 stayed where the potentials put them, and those tagged 2 moved as one body. The undoped stacks' and crystalline oxides' values were calculated beforehand in our DFT code, with the same PAW files. A threshold shift is the vacuum step of a blank, which is the same stack with a layer of HfO₂, less this stack's. The learned potential is poor for open 4f shells, so it melted Y in place of Dy, and only the DFT relaxation tells the two apart. There Dy is trivalent, with its 4f electrons held in the core, so their levels are left out of the gap.", "check_against_measurements": "This method missed its check: for six elements, differences between mean shifts were 0.32 V off, where 0.25 was allowed and predicting no change gives 0.44. That supports a large change's direction, and not its size. The other quantities are unchecked. Measured with Dy alone, in other stacks: about −0.25 V from a 1 nm cap, of which an unknown share reached the interface (Van Elshocht et al., Journal of Vacuum Science and Technology B 27, 209, 2009). No measured shift was compared for Hg.", "limits": "There is no silicon channel, gate metal or fixed charge, and the layer was put at the interface by hand. The potentials have no explicit long-range electrostatics. PET-MAD's energies favour large dipoles more than r²SCAN's do, so it probably exaggerates differences between layers. The slab's free faces can set its gap. The melt's height is fixed by an assumed volume for each oxide, which the added thickness mostly repeats.", "note": "This is one small glass. Its step scatters from glass to glass by 0.6 to 1.2 V, depending on the layer, so only the mean of many is a prediction. A state's shares are as our DFT code divides it among the atoms, and another division would give other shares.", "caution": "Some of these results are doubtful; see the notes after them.", "zero_of_the_shifts": "The blank only adds HfO₂ to HfO₂, which should shift nothing, yet its vacuum step lies 0.26 ± 0.05 V from that of the stack with no layer, for an unknown cause. So the zero of these shifts is unsure by about that much, and those from the blank were mostly more negative than the measured ones.", "r2SCAN": {"vacuum_step_hafnia_less_silica_eV": 0.044, "slab_gap_eV": 1.218, "highest_filled_state_shares": {"O": 0.95, "Si": 0.0, "Hf": 0.05, "Dy": 0.0, "Hg": 0.0}, "lowest_empty_state_shares": {"O": 0.47, "Si": 0.02, "Hf": 0.01, "Dy": 0.0, "Hg": 0.49}, "threshold_shift_V": -1.41, "largest_force_left_eV_per_angstrom": 1.374, "dopants": {"Dy": {"effective_coordination_number": 5.37, "oxygen_bond_angstrom": 2.251, "share_of_its_oxygens_on_Si": 0.21, "share_of_its_oxygens_on_Hf": 0.74}, "Hg": {"effective_coordination_number": 2.29, "oxygen_bond_angstrom": 2.082, "share_of_its_oxygens_on_Si": 0.44, "share_of_its_oxygens_on_Hf": 0.44}}, "Si_O_Si_bridges": 43, "oxygens_on_one_Si": 11, "O_O_bonds": 0}, "structure_from_the_learned_potentials": {"cell_angstrom": [10.5, 10.5, 29.0], "elements": "O O O O O Si Si O Si Si Si Si O O O O O O Si O O O Si O Si Si O Si Si O O O O O O Si O O O O Si O O O O Si Si Si O O O Si Si Si O O O O O O O Si O O O Si O O Si Si O O Hf O O O Hf Hf O O O O Hf O O Hf O O Hf O Hf O O O Hf O O O O O Hf Hf O O O O O O O Hf O O O O O O O Hf Hf Hf Hf O O O O O Hf O O Hf Hf O O Hf Hf O O Hf Hf O Hf Hf O O O Dy O O O O Hg Dy O Dy Hg O O O Dy Hg Hg O", "tags": "000111011101001011000011101100111010001100010100101011000010011110001111122112112121112111222211122221122222211211121122211122222212112112111221111111111111111111", "positions_angstrom": [[0.65, 7.372, 8.554], [7.923, 1.244, 8.782], [8.606, 9.774, 5.769], [4.838, 5.407, 14.552], [2.526, 0.619, 11.173], [7.62, 6.999, 9.915], [7.054, 9.508, 6.212], [4.742, 1.196, 12.358], [8.103, 2.824, 9.151], [5.138, 7.782, 11.327], [3.577, 5.791, 7.144], [3.138, 1.356, 12.515], [9.646, 9.429, 8.077], [1.666, 3.479, 5.217], [9.036, 7.753, 10.101], [0.365, 2.667, 7.316], [0.532, 3.687, 11.93], [2.486, 5.178, 11.263], [6.63, 6.561, 6.947], [2.725, 1.775, 6.839], [2.504, 6.864, 6.545], [7.392, 6.573, 8.392], [6.097, 5.632, 13.57], [0.01, 1.104, 11.143], [6.345, 4.483, 10.922], [6.426, 0.661, 8.52], [5.627, 0.459, 9.905], [9.93, 2.614, 11.533], [10.016, 9.482, 6.509], [9.395, 3.806, 5.445], [9.366, 3.12, 10.091], [6.433, 7.971, 10.371], [2.92, 2.949, 12.542], [0.58, 0.2, 6.326], [4.719, 9.258, 11.759], [1.262, 1.297, 7.329], [8.175, 3.65, 7.758], [7.003, 2.709, 5.518], [6.82, 3.193, 10.083], [3.902, 7.172, 10.465], [0.353, 3.848, 6.169], [1.536, 0.612, 8.757], [5.041, 6.431, 7.236], [7.076, 10.438, 12.109], [3.737, 4.37, 6.399], [10.238, 7.971, 18.782], [5.783, 1.675, 5.828], [3.136, 2.977, 5.834], [6.216, 4.346, 12.527], [4.432, 2.27, 5.101], [9.0, 2.332, 12.808], [7.929, 3.869, 6.171], [3.506, 5.631, 10.114], [1.199, 0.316, 10.335], [6.676, 9.743, 7.785], [6.801, 7.912, 6.042], [5.627, 1.62, 7.462], [6.175, 0.134, 5.386], [3.271, 6.551, 16.446], [0.434, 5.36, 6.786], [0.163, 8.031, 6.092], [10.224, 8.474, 9.275], [0.63, 9.287, 10.347], [6.424, 3.528, 16.356], [2.433, 0.667, 13.816], [0.928, 6.899, 6.998], [2.892, 5.455, 8.576], [7.207, 5.324, 6.06], [5.608, 0.114, 11.515], [1.942, 4.242, 12.497], [4.924, 4.841, 10.226], [1.779, 4.941, 13.918], [10.168, 2.362, 18.46], [1.486, 0.136, 21.887], [10.231, 8.241, 23.897], [4.907, 8.756, 18.201], [6.658, 7.725, 18.503], [3.234, 1.552, 22.37], [8.386, 1.018, 18.188], [10.176, 1.264, 20.226], [6.735, 0.182, 23.841], [9.25, 8.609, 14.567], [10.232, 6.801, 22.373], [7.888, 6.124, 17.816], [8.636, 8.6, 18.558], [8.417, 5.11, 19.539], [4.982, 7.915, 22.083], [6.981, 8.095, 16.443], [1.511, 10.273, 19.779], [3.23, 9.201, 19.913], [4.983, 9.388, 23.472], [8.494, 5.387, 21.887], [3.233, 0.183, 23.843], [8.48, 7.913, 22.085], [4.788, 4.806, 16.535], [3.238, 1.187, 20.24], [6.796, 3.951, 19.924], [6.729, 8.241, 23.9], [4.982, 2.667, 22.08], [6.734, 5.432, 23.842], [4.983, 4.138, 23.47], [1.411, 4.929, 19.808], [5.055, 6.176, 18.186], [10.236, 5.432, 23.847], [3.233, 5.433, 23.844], [3.234, 8.243, 23.897], [8.494, 0.135, 21.887], [1.485, 5.385, 21.888], [10.235, 0.181, 23.844], [8.456, 10.304, 19.805], [8.52, 3.552, 18.01], [8.483, 2.664, 22.085], [3.375, 6.549, 20.249], [1.334, 8.566, 18.49], [10.138, 6.631, 19.876], [1.482, 7.914, 22.086], [6.759, 6.502, 20.222], [3.192, 7.566, 18.471], [3.231, 6.803, 22.372], [6.73, 6.802, 22.373], [1.483, 9.388, 23.472], [3.196, 3.692, 16.378], [4.963, 3.653, 18.343], [1.807, 6.036, 18.285], [4.988, 0.14, 21.886], [10.235, 2.991, 23.894], [8.483, 9.387, 23.472], [6.731, 2.992, 23.896], [1.486, 2.664, 22.083], [1.485, 4.137, 23.472], [6.703, 2.486, 18.431], [3.235, 2.992, 23.896], [6.684, 9.252, 19.947], [4.943, 5.016, 19.859], [6.732, 1.554, 22.371], [10.08, 3.977, 19.972], [5.132, 1.086, 18.134], [8.486, 4.137, 23.471], [4.943, 10.325, 19.696], [6.741, 1.297, 20.229], [8.697, 6.898, 15.98], [10.234, 1.551, 22.37], [4.984, 5.388, 21.886], [3.159, 3.965, 20.049], [1.335, 0.976, 18.19], [8.38, 3.463, 15.408], [5.574, 6.896, 12.619], [7.426, 5.767, 14.465], [10.339, 2.516, 16.224], [7.941, 1.179, 15.056], [1.216, 1.644, 15.091], [3.148, 2.41, 18.348], [1.246, 3.616, 18.189], [1.38, 5.06, 16.336], [7.316, 10.052, 16.063], [7.509, 5.627, 10.751], [9.731, 5.224, 15.606], [10.215, 7.302, 17.202], [8.707, 0.194, 13.33], [3.121, 7.024, 14.282], [0.803, 8.183, 14.222], [10.25, 9.217, 20.086]]}, "structure_after_r2SCAN": {"cell_angstrom": [10.5, 10.5, 29.0], "elements": "O O O O O Si Si O Si Si Si Si O O O O O O Si O O O Si O Si Si O Si Si O O O O O O Si O O O O Si O O O O Si Si Si O O O Si Si Si O O O O O O O Si O O O Si O O Si Si O O Hf O O O Hf Hf O O O O Hf O O Hf O O Hf O Hf O O O Hf O O O O O Hf Hf O O O O O O O Hf O O O O O O O Hf Hf Hf Hf O O O O O Hf O O Hf Hf O O Hf Hf O O Hf Hf O Hf Hf O O O Dy O O O O Hg Dy O Dy Hg O O O Dy Hg Hg O", "tags": "000111011101001011000011101100111010001100010100101011000010011110001111122112112121112111222211122221122222211211121122211122222212112112111221111111111111111111", "positions_angstrom": [[0.65, 7.372, 8.554], [7.923, 1.244, 8.782], [8.606, 9.774, 5.769], [4.737, 5.441, 14.372], [2.545, 0.659, 11.167], [7.638, 7.013, 9.902], [7.054, 9.508, 6.212], [4.794, 1.264, 12.312], [8.113, 2.816, 9.128], [5.062, 7.875, 11.169], [3.577, 5.791, 7.144], [3.192, 1.322, 12.534], [9.646, 9.429, 8.077], [1.666, 3.479, 5.217], [9.03, 7.8, 10.103], [0.365, 2.667, 7.316], [0.595, 3.747, 11.789], [2.751, 5.035, 11.204], [6.63, 6.561, 6.947], [2.725, 1.775, 6.839], [2.504, 6.864, 6.545], [7.392, 6.573, 8.392], [5.94, 5.623, 13.339], [0.032, 1.126, 11.161], [6.362, 4.536, 10.765], [6.426, 0.661, 8.52], [5.553, 0.506, 9.852], [9.964, 2.658, 11.498], [10.016, 9.482, 6.509], [9.395, 3.806, 5.445], [9.371, 3.116, 10.062], [6.414, 7.971, 10.315], [2.816, 2.884, 12.716], [0.58, 0.2, 6.326], [4.703, 9.331, 11.699], [1.262, 1.297, 7.329], [8.175, 3.65, 7.758], [7.003, 2.709, 5.518], [6.811, 3.197, 10.019], [3.793, 7.27, 10.358], [0.353, 3.848, 6.169], [1.536, 0.612, 8.757], [5.041, 6.431, 7.236], [7.134, 10.417, 11.888], [3.737, 4.37, 6.399], [10.035, 7.747, 18.306], [5.783, 1.675, 5.828], [3.136, 2.977, 5.834], [5.97, 4.337, 12.315], [4.432, 2.27, 5.101], [9.058, 2.393, 12.791], [7.929, 3.869, 6.171], [3.586, 5.682, 10.023], [1.219, 0.336, 10.335], [6.676, 9.743, 7.785], [6.801, 7.912, 6.042], [5.627, 1.62, 7.462], [6.175, 0.134, 5.386], [2.37, 7.304, 15.68], [0.434, 5.36, 6.786], [0.163, 8.031, 6.092], [10.237, 8.488, 9.274], [0.639, 9.31, 10.349], [6.278, 3.175, 15.8], [2.637, 0.493, 13.816], [0.928, 6.899, 6.998], [2.892, 5.455, 8.576], [7.207, 5.324, 6.06], [5.628, 0.172, 11.45], [2.001, 4.246, 12.405], [5.08, 5.072, 9.942], [1.822, 5.238, 13.646], [9.963, 2.196, 17.955], [1.257, -0.065, 21.323], [10.001, 8.04, 23.333], [4.667, 8.597, 17.648], [6.394, 7.52, 17.94], [3.004, 1.352, 21.806], [8.196, 0.801, 17.668], [9.991, 1.036, 19.656], [6.506, -0.018, 23.278], [9.258, 8.684, 14.39], [10.002, 6.6, 21.81], [7.614, 5.86, 17.296], [8.457, 8.337, 17.936], [8.206, 4.853, 19.083], [4.753, 7.715, 21.519], [6.697, 7.85, 15.884], [1.257, 10.122, 19.242], [2.976, 9.011, 19.4], [4.754, 9.188, 22.908], [8.264, 5.187, 21.324], [3.003, -0.017, 23.279], [8.25, 7.713, 21.522], [4.774, 4.395, 16.087], [2.998, 0.984, 19.661], [6.605, 3.738, 19.427], [6.5, 8.041, 23.336], [4.753, 2.466, 21.516], [6.505, 5.231, 23.278], [4.754, 3.938, 22.907], [1.25, 4.828, 19.225], [4.725, 5.999, 17.516], [10.006, 5.232, 23.283], [3.004, 5.233, 23.281], [3.004, 8.043, 23.334], [8.265, -0.065, 21.324], [1.256, 5.185, 21.324], [10.006, -0.019, 23.281], [8.247, 10.062, 19.257], [8.316, 3.35, 17.505], [8.254, 2.464, 21.521], [3.13, 6.36, 19.696], [1.067, 8.44, 17.906], [10.016, 6.414, 19.387], [1.253, 7.713, 21.523], [6.476, 6.291, 19.625], [2.974, 7.51, 17.977], [3.002, 6.603, 21.808], [6.501, 6.602, 21.81], [1.254, 9.188, 22.909], [3.03, 3.58, 15.856], [4.82, 3.415, 17.887], [1.901, 5.817, 17.609], [4.758, -0.061, 21.323], [10.006, 2.791, 23.331], [8.254, 9.187, 22.908], [6.502, 2.792, 23.332], [1.256, 2.464, 21.519], [1.256, 3.937, 22.908], [6.538, 2.218, 17.967], [3.006, 2.791, 23.333], [6.476, 9.038, 19.337], [4.717, 4.862, 19.31], [6.503, 1.354, 21.808], [9.914, 3.79, 19.446], [4.915, 0.894, 17.608], [8.257, 3.937, 22.908], [4.717, 10.15, 19.161], [6.52, 1.054, 19.676], [8.462, 6.639, 15.624], [10.005, 1.35, 21.807], [4.755, 5.188, 21.322], [2.947, 3.785, 19.495], [1.14, 0.81, 17.608], [8.272, 3.183, 14.885], [5.314, 6.927, 12.481], [7.352, 5.778, 14.033], [10.156, 2.294, 15.736], [7.74, 0.967, 14.678], [1.227, 1.385, 14.919], [2.93, 2.252, 17.846], [1.023, 3.493, 17.633], [1.117, 4.917, 15.82], [7.025, 9.808, 15.541], [7.565, 5.648, 10.762], [9.522, 5.001, 15.107], [10.082, 6.86, 16.805], [8.796, 0.114, 13.096], [3.19, 7.206, 13.82], [0.658, 8.384, 15.043], [10.013, 8.987, 19.563]]}, "notes_on_the_results": {"known_limit": "Where our DFT code holds a lanthanide's 4f shell in the core, it uses pslibrary's PAW files with an added f projector. That projector was set by agreement with VASP, so a repeat in VASP isn't wholly independent. "}, "run_times": ["melt and quench of 2 cells with the learned potential PET-MAD, 64 runs (162 atoms): 2,277 to 5,205 s each on 4 vCPUs (AMD EPYC, Intel Xeon).", "r²SCAN relaxation in our DFT code, 122 runs (162 atoms): 187 to 1,549 s each on 16 vCPUs (AMD EPYC, Intel Xeon).", "HSE06 single point in our DFT code, 3 runs (162 atoms): 560 to 1,473 s each on 16 vCPUs (AMD EPYC, Intel Xeon)."]}